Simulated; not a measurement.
{"formula": "Rh2MoGa", "space_group": "P4/mmm", "property": "relaxed structure and formation energy", "method": {"name": "r²SCAN", "program": "dft", "known_error": "On alloys and other crystals with few anions or none in our tests, it missed measured formation enthalpies by 0.05 eV per atom and volumes by 1.5% on average. Its competing phases and elements may have used any of our builds. Put on one zero, their energies agreed within 0.13 meV per atom in nine of ten, but about one magnetic run in fifty ended in another state."}, "notes": ["A learned potential took the relaxation's first steps, and DFT finished it. No distortion of lower symmetry was looked for, except any that an order of spins or orbitals brings, so the crystal may be unstable against one.", "The hull is built from a list of measured and predicted phases of these elements, in the same method. Most of those were relaxed by a learned potential and then loosely by DFT, which in a few left the potential's cell as it was.", "In our tests the cohesive energies of 22 transition metals missed by 0.4 eV per atom on average, and a compound carries its elements' errors in proportion.", "The states at the Fermi level are averaged over about 0.1 eV.", "The formation energy is relative to fcc Rh, bcc Mo and α-Ga.", "Our list of phases has no other structure of this formula, so none was compared."], "values": {"formation_energy_eV_per_atom": -0.461, "energy_above_hull_meV_per_atom": 0, "cohesive_energy_eV_per_atom": 5.3, "band_gap_eV": 0.0, "states_at_fermi_level_per_eV_per_atom": 0.39, "unenhanced_sommerfeld_coefficient_mJ_per_K2_per_mol_of_atoms": 0.93, "density_g_per_cm3": 11.02, "volume_Å3_per_atom": 13.99, "magnetic_order": "none", "dimensions_of_bonding": 3, "is_polar": false, "nearest_neighbours_Å": {"Rh–Ga": 2.59, "Rh–Mo": 2.73}, "neighbours": {"Rh": "4 Ga at 2.59 Å, 4 Mo at 2.73 Å and 4 Rh at 2.82 Å [cuboctahedron]", "Mo": "8 Rh at 2.73 Å and 4 Mo at 2.82 Å [cuboctahedron]", "Ga": "8 Rh at 2.59 Å and 4 Ga at 2.82 Å [cuboctahedron]"}, "shortest_distances_of_other_pairs_Å": {"Mo–Ga": 3.53}, "lowest_mixture_of_other_formulas": [{"formula": "RhGa", "space_group": "Pm-3m", "share_of_atoms": 0.5, "formation_energy_eV_per_atom": -0.727, "structure_is_from": "the Materials Project"}, {"formula": "MoRh2", "space_group": "Pnma", "share_of_atoms": 0.375, "formation_energy_eV_per_atom": -0.256, "structure_is_from": "Alexandria"}, {"formula": "Mo", "share_of_atoms": 0.125}], "energy_above_that_mixture_meV_per_atom": -1}, "structure": {"cell": {"a": 2.816, "c": 7.055}, "sites": [["Rh", "2g", 0, 0, 0.265], ["Mo", "1c", 0.5, 0.5, 0], ["Ga", "1d", 0.5, 0.5, 0.5]], "relaxed_in": "r²SCAN", "before_relaxation": {"source": "a calculated one from the Alexandria database", "space_group": "P4/mmm", "cell": {"a": 2.839, "c": 7.147}, "sites": [["Rh", "2g", 0, 0, 0.2634], ["Mo", "1c", 0.5, 0.5, 0], ["Ga", "1d", 0.5, 0.5, 0.5]]}}, "notes_on_the_results": {"notes": ["No lower state came from starting with parallel or opposed spins."]}, "run_times": {"relaxation_and_ground_state": ["The learned potential PET-MAD, first guess at the structure, which DFT may not use (4 atoms): 14 s on 4 vCPUs (AMD EPYC).", "r²SCAN single point, 11 runs: from 6 s (4 atoms, 588 k-points, light settings) to 17 s (8 atoms, 400 k-points, spin-polarised, light settings) on 4 vCPUs (AMD EPYC), summing to 1.7 min.", "r²SCAN relaxation (4 atoms, 726 k-points, 6 steps): 13 s on 4 vCPUs (AMD EPYC).", "r²SCAN relaxation (4 atoms, 3,888 k-points, 6 steps): 12 s on 16 vCPUs (AMD EPYC).", "r²SCAN single point with band energies (4 atoms, 768 k-points, bands at 348 k-points): 11 s on 4 vCPUs (AMD EPYC).", "Together these used 13 vCPU-minutes."]}}